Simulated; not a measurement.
{"formula": "TaMn2Fe5", "space_group": "I4/mmm", "property": "plasma frequency and Fermi velocity", "method": {"name": "r²SCAN", "program": "The DFT code and BoltzTraP2 26.3.1", "known_error": "In our tests on 28 metals, its plasma frequencies missed the measured ones by 13% in the median and were mostly too high, most of all in the magnets Fe and FeSn, at 1.7 and 2.6 times the measured."}, "notes": ["BoltzTraP2 interpolated the bands from 675 irreducible k-points. The sums over the Fermi surface are at 300 K, without spin–orbit coupling. The plasma frequency is Drude's, unscreened. All electrons are taken to have one mean free path λ, which isn't calculated. Correlations that make electrons heavier are left out.", "These are the figures of the magnetic order that is given, and can change much with that order.", "The remaining notes are on the crystal's structure and ground state.", "r²SCAN puts the magnetic metals Cr, Fe and Co too low in energy beside many of their compounds, so one that has been made can seem unstable, most of all where that element is among its competing phases.", "r²SCAN can give a metal moments that are too large, or that the real one lacks, and can choose the wrong order."], "values": {"plasma_frequency_eV": 3.12, "rms_fermi_velocity_1e5_m_per_s": 2.74, "resistivity_times_mean_free_path_1e-16_ohm_m2": 15.6, "lowest_plasma_frequency_eV": 1.62, "highest_plasma_frequency_eV": 3.64, "resistivity_times_mean_free_path_along_best_axis_1e-16_ohm_m2": 11.8, "resistivity_times_mean_free_path_along_worst_axis_1e-16_ohm_m2": 43.0}, "structure": {"cell": {"a": 3.551, "c": 16.446}, "sites": [["Ta", "2a", 0, 0, 0], ["Mn", "4e", 0, 0, 0.2532], ["Fe", "2b", 0, 0, 0.5], ["Fe", "8g", 0, 0.5, 0.1264]], "relaxed_in": "r²SCAN", "starting_structure": "a calculated one from the Alexandria database"}, "ground_state": {"method": "r²SCAN", "program": "dft", "energy_above_hull_meV_per_atom": 147, "magnetic_order": "antiferromagnetic"}, "notes_on_the_results": {"notes": ["The plasma frequency is 3.64 eV in the ab plane and 1.62 along c, with a root mean square of 3.12. On their own k-mesh, these sums have 0.64 states per eV and atom at the Fermi level.", "The resistivity times λ is 11.8 × 10⁻¹⁶ Ω m² in the ab plane and 43.0 along c, with a harmonic mean of 15.6."]}, "run_times": {"this_property": ["r²SCAN single point with band energies, 8 runs (16 atoms, 392 k-points, spin-polarised): from 19 s (bands at 45 k-points) to 2.1 min (bands at 320 k-points) on 16 vCPUs, summing to 7.7 min.", "BoltzTraP2, band interpolation and Boltzmann transport, 4 runs (16 atoms, 26 bands): from 4 s (45 irreducible k-points) to 9 s (675 irreducible k-points) on 4 vCPUs (AMD EPYC), summing to 24 s.", "Together these used 2.1 vCPU-hours."]}}